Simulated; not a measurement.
{"material": "amorphous Zr₆₇Cu₂₈Al₅", "nominal_atomic_percent": {"Al": 5.0, "Cu": 28.0, "Zr": 67.0}, "how_its_cells_were_made": "The learned potential PET-MAD-S 1.6 cooled 6 melts of about 100 atoms (starting temperature 2000 to 2400 K) at 23 to 27 K/ps, with its pressure corrected to DFT's, to 45% of their starting temperature, and then to 300 K in a few ps. VASP, in r²SCAN at one k-point, without spin, then relaxed each glass's atoms and volume at 0 K. So fast a quench leaves more disorder than a real glass has, and the composition may really crystallise or unmix.", "cells": 6, "density": {"method": "The volume that VASP's r²SCAN gave after the learned potential's quench.", "known_error": "Against 31 measured amorphous metals it was 3% high on average, and its root-mean-square error in a change was 9%.", "g_per_cm3": 6.8}, "resistivity": {"method": "Calculated by the Kubo–Greenwood formula, in r²SCAN without spin, by our plane-wave PAW DFT code, at 500 eV on a shifted 3×3×3 mesh. The formula's delta function is broadened to a half-width of 0.1 eV at 1/e of its height. The cells' conductivities are averaged over the axes and then over the cells. The structure is VASP's relaxed one, with no thermal motion, so the temperature enters only by the Fermi function. Spin–orbit coupling, localisation beyond the cell, and a real sample's impurities, voids and surfaces are left out.", "known_error": "It narrowly missed our bar on 93 measured amorphous metals with under 40% of Mn, Fe and Co. It was about 10% low on average, and the root-mean-square error of the logarithm was 26% (32% among films), against 53% for one constant. By a split made afterwards, the 71 that are based on transition metals give 21% against 28%, with 83% of clearly different pairs in the right order, where our bar is 85%. All ten that measure over 300 µΩ cm came out at 0.4 to 0.7 of that. Only one of the 93 held nitrogen, and none was a boride or phosphide of an early transition metal.", "numerical_tests": "In tests on other cells, a 4×4×4 mesh moved seven resistivities by −2 to +7%. In PBEsol, 200 atoms moved three glasses' by about 1%, and raised a better conductor's by 19%. Our own sum on VASP's matrix elements agreed within 3% in three cells, in r²SCAN and PBEsol.", "cautions": ["Some of these results are doubtful; see the notes after them."], "at_300_k_microohm_cm": 165.0, "its_standard_error_over_the_cells": 3.0, "by_cell_microohm_cm": {"1": 169.0, "2": 153.0, "3": 172.0, "4": 160.0, "5": 166.0, "6": 169.0}, "at_other_broadenings_microohm_cm": {"0.05 eV": 170.0, "0.2 eV": 161.0, "0.4 eV": 154.0}, "notes_on_the_results": {"cautions": ["In cells 1, 3 and 6, the program found no broadening at which the conductivity is level at 300 K.", "Among the checked alloys that were calculated at 100 to 200 µΩ cm, one constant did as well as this method (22%), so a small difference from another such alloy may not be real."]}}, "thermal_conductivity": {"method": "The electrons' part is from the same Kubo–Greenwood sums, in r²SCAN without spin, by our plane-wave PAW DFT code. The vibrations' part is by the harmonic theory of Allen and Feldman, in r²SCAN without spin, by our plane-wave PAW DFT code. That relaxed the atoms of cells 1 and 2 again, and found the force constants by perturbation theory, at 500 eV and Γ with the levels smeared by 0.2 eV. They were interpolated to 4×4×4 wavevectors, and the theory's delta function was given a standard deviation of 0.44 to 0.49 meV. The structure is frozen at every temperature. Anharmonicity and the long free paths of sound waves are left out.", "known_error": "It failed our check on 17 totals from laboratories, with a root-mean-square error of the logarithm of 44%, against 42% for a guess from one resistivity for all. Without one paper's three Fe–Sn films, whose values are indirect, those are 27 and 39%. By a split made afterwards, the seven non-magnetic ones, all bulk glasses of Zr or Pd, give 9 and 15%, but are too few to judge by. The electrons' part has the resistivity's error. In five non-magnetic glasses the vibrations' part was 0.4 to 0.8 of what the measured total leaves after the Wiedemann–Franz law. Only room temperature was compared.", "cautions": ["Some of these results are doubtful; see the notes after them."], "total_at_300_k_w_per_m_k": 5.08, "electrons_part_at_300_k_w_per_m_k": 4.5, "their_lorenz_number_v2_per_k2": 2.47e-08, "vibrations_part_at_300_k_w_per_m_k": 0.58, "total_by_temperature_w_per_m_k": {"100 K": 1.96, "150 K": 2.76, "200 K": 3.54, "250 K": 4.31, "300 K": 5.08, "400 K": 6.62, "500 K": 8.17, "600 K": 9.73}, "notes_on_the_results": {"cautions": ["In cell 2, some interpolated modes away from Γ are imaginary, and are left out."]}}, "thermopower": {"method": "The same Kubo–Greenwood sums, in r²SCAN without spin, by our plane-wave PAW DFT code.", "known_error": "It isn't converged in the mesh or the broadening, and halving or doubling that flipped its sign in about a third of 270 alloys. In three papers' nine glasses, eight of them based on Ca or Ga, its sign was right, and its root-mean-square error was 4 µV/K, against 6 for guessing zero. It didn't follow their changes with composition.", "at_300_k_microvolt_per_k": 2.8, "its_standard_error_over_the_cells": 0.9, "at_other_broadenings_microvolt_per_k": {"0.05 eV": 3.1, "0.2 eV": 1.9}}, "density_of_states": {"method": "Our sums over the same levels, in r²SCAN without spin, by our plane-wave PAW DFT code, each broadened by exp(−x²/s²) with s = 0.15 eV, and counting both spins.", "known_error": "It wasn't checked against measurements. A measured Sommerfeld coefficient is larger than the bare one, by the electrons' coupling to vibrations and spins.", "at_the_fermi_level_per_ev_and_atom": 0.93, "bare_sommerfeld_coefficient_mj_per_k2_and_mole_of_atoms": 2.2, "by_depth_below_the_fermi_level_per_ev_and_atom": {"0.5 eV": 1.1, "1 eV": 1.06, "1.5 eV": 0.87, "2 eV": 0.74, "2.5 eV": 0.69, "3 eV": 1.39, "3.5 eV": 2.32, "4 eV": 1.95, "4.5 eV": 0.54, "5 eV": 0.21, "5.5 eV": 0.16, "6 eV": 0.12, "6.5 eV": 0.1, "7 eV": 0.07, "7.5 eV": 0.04, "8 eV": 0.01}}, "thermodynamics": {"method": "Our harmonic sums over the modes of cells 1 and 2, in r²SCAN without spin, by our plane-wave PAW DFT code, at constant volume and with no part for electrons or spins.", "known_error": "They weren't checked against measurements. They leave out anharmonicity, expansion, the glass transition and the configurational entropy.", "heat_capacity_j_per_g_k": {"100 K": 0.219, "150 K": 0.262, "200 K": 0.281, "250 K": 0.291, "300 K": 0.297, "400 K": 0.303, "500 K": 0.306, "600 K": 0.307}, "vibrational_entropy_at_300_k_j_per_k_and_mole_of_atoms": 37.9, "zero_point_energy_mev_per_atom": 26.4}, "run_times": ["r²SCAN ground state and Kubo–Greenwood sums in our DFT code, 6 runs (97 to 103 atoms): 307 to 437 s each on 16 vCPUs (AMD EPYC).", "r²SCAN relaxation, perturbation theory and Allen–Feldman sums in our DFT code, 2 runs (97 to 103 atoms): 3,159 to 4,836 s each on 16 vCPUs (AMD EPYC)."]}